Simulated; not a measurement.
{"formula": "CuAuIn2S4", "space_group": "Fmm2", "property": "point defect", "of": {"defect": "interstitial H"}, "method": {"name": "r²SCAN supercell at one k-point, searched from several starting structures in PBEsol, corrected for its size, and set against HSE06's band edges", "program": "VASP 6.6.1, with our DFT code for the band edges and the permittivity, and pydefect 0.10.1 for the correction", "known_error": "Hydrogen's levels were 0.07 eV from measured ones on average in eight semiconductors; formation energies were 0.5 eV off for Schottky and Frenkel pairs, nearly all in halides, and a like calculation of neutral oxygen vacancies was 0.8 eV off."}, "notes": ["Charges from +1 to −1 were calculated, in a supercell of 48 atoms whose images lie 10.6 Å apart. There, at one mean-value k-point, away from Γ, VASP relaxed 13 defect structures with PBEsol, and then, with r²SCAN, the best at each charge that the defect held. A relaxation stops, often at its first step in the second functional, once it is predicted to gain under 4 meV more in the first or 8 meV in the second, and that gain is counted. One that runs out of steps may have up to 50 meV left. The size correction (after Kumagai and Oba) uses a static permittivity of 10.2 to 12.8 by axis.", "H₂ is taken as no richer than at 1000 K and 1 bar, and all else is at 0 K. Steam and hydrogen's other gaseous compounds are counted only as solids at 0 K, so in a crystal that hydrogen reduces easily the true formation energy is higher.", "Only its likeliest places were calculated, so a lower one may have been missed. Only the nearest neighbours are listed, so longer bonds may be left out.", "The remaining notes are on the crystal's structure and ground state.", "r²SCAN puts Cu's and Ag's filled d levels too high, so such a compound's gap is typically 0.6 to 1.1 eV too narrow, and can close."], "structure": {"cell": {"a": 7.994, "b": 7.987, "c": 11.441}, "sites": [["Cu", "4a", 0, 0, 0], ["Au", "4a", 0, 0, 0.4008], ["In", "8b", 0.25, 0.25, 0.2263], ["S", "8c", 0, 0.2469, 0.0972], ["S", "8d", 0.2151, 0, 0.8612]], "relaxed_in": "r²SCAN", "starting_structure": "a calculated one from the Alexandria database"}, "values": {"host_band_gap_eV": 1.75, "stable_charges": [1, -1], "transition_levels": [{"charges": "+1/-1", "above_valence_band_eV": 1.59, "below_conduction_band_eV": 0.16}], "formation_energy_with_fermi_level_at_valence_band_top_eV": {"+1": 0.05, "-1": 3.22}, "formation_energy_with_fermi_level_in_mid_gap_eV": 0.92, "growth_for_these_energies": {"favours_the_defect": "most", "chemical_potentials_from_elements_at_0_K_eV": {"H": -0.71}, "in_equilibrium_with": ["H₂ gas at 1000 K and 1 bar"]}}, "ground_state": {"method": "r²SCAN", "program": "our DFT code", "energy_above_hull_meV_per_atom": 51, "magnetic_order": "none"}, "notes_on_the_results": {"notes": ["Aligned by the mean electrostatic potential, HSE06's valence-band top lies 0.65 eV below r²SCAN's, and its conduction-band bottom 0.12 eV above r²SCAN's, whose gap is 0.98 eV with the supercell's settings. These values leave out spin–orbit coupling, which hardly changes the ground state's gap. Unless it is said below, a deep level stays put while those edges move, so its depth changes by that edge's shift.", "The level (+1/−1) takes more than one electron at once (negative U), and there the charge 0 lies 0.14 eV higher by a hydrogen-like estimate.", "At a charge of +1, it has 1 S at 1.40 Å. At a charge of −1, it has 2 In at 1.90 Å."]}, "run_times": {"this_property": ["Our DFT code, r²SCAN single point (8 atoms, 4×4×4 k-mesh): 11 s on 4 vCPUs (Intel Xeon).", "Our DFT code, HSE06 single point with band energies (8 atoms, 75 k-points, bands at 1 k-point): 56 s on 16 vCPUs (Intel Xeon).", "Our DFT code, r²SCAN single point with band energies (8 atoms, 5×5×5 k-mesh, bands at 4 k-points): 10 s on 4 vCPUs (Intel Xeon).", "Our DFT code, r²SCAN DFPT Γ-point phonons, permittivity and Born charges with their ground state (8 atoms, 128 k-points, 432-point k-mesh for the density and further k-points of its own for the field's response): 2.1 min on 16 vCPUs (Intel Xeon).", "pydefect, finite-size charge corrections, 13 runs: 2 to 3 s each on 4 vCPUs (AMD EPYC), summing to 35 s.", "Its runs, timed or not, include those on the perfect crystal, and any on an element, but not those behind its hull of competing phases."]}}